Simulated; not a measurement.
{"formula": "Fe3Pd4", "space_group": "C2/m", "property": "plasma frequency and Fermi velocity", "method": {"name": "r²SCAN", "program": "The DFT code and BoltzTraP2 26.3.1", "known_error": "In our tests on 28 metals, its plasma frequencies missed the measured ones by 13% in the median and were mostly too high, most of all in the magnets Fe and FeSn, at 1.7 and 2.6 times the measured."}, "notes": ["BoltzTraP2 interpolated the bands from 4337 irreducible k-points. The sums over the Fermi surface are at 300 K, without spin–orbit coupling. The plasma frequency is Drude's, unscreened. All electrons are taken to have one mean free path λ, which isn't calculated. Correlations that make electrons heavier are left out.", "These are the figures of the magnetic order that is given, and can change much with that order.", "The remaining notes are on the crystal's structure and ground state.", "r²SCAN puts the magnetic metals Cr, Fe and Co too low in energy beside many of their compounds, so one that has been made can seem unstable, most of all where that element is among its competing phases.", "r²SCAN can give a metal moments that are too large, or that the real one lacks, and can choose the wrong order."], "values": {"plasma_frequency_eV": 5.13, "rms_fermi_velocity_1e5_m_per_s": 5.16, "resistivity_times_mean_free_path_1e-16_ohm_m2": 12.5, "lowest_plasma_frequency_eV": 4.88, "highest_plasma_frequency_eV": 5.58, "resistivity_times_mean_free_path_along_best_axis_1e-16_ohm_m2": 10.8, "resistivity_times_mean_free_path_along_worst_axis_1e-16_ohm_m2": 14.2, "spin_polarisation_of_current_percent": 60}, "structure": {"cell": {"a": 8.71, "b": 3.814, "c": 5.893, "beta": 94.54}, "sites": [["Fe", "2a", 0, 0, 0], ["Fe", "4i", 0.2748, 0, 0.857], ["Pd", "4i", 0.1456, 0, 0.4151], ["Pd", "4i", 0.4346, 0, 0.2645]], "relaxed_in": "r²SCAN", "starting_structure": "a calculated one from the Alexandria database"}, "ground_state": {"method": "r²SCAN", "program": "dft", "energy_above_hull_meV_per_atom": 34, "magnetic_order": "ferromagnetic"}, "notes_on_the_results": {"notes": ["The plasma frequency is 5.58 eV at 11° from a, 4.89 at 11° from the normal to the ab plane and 4.88 along b, with a root mean square of 5.13.", "The resistivity times λ is 10.8 × 10⁻¹⁶ Ω m² at 15° from a, 13.0 along b and 14.2 at 15° from the normal to the ab plane, with a harmonic mean of 12.5.", "The mean plasma frequency is 4.59 eV for the majority spin and 2.29 eV for the minority spin, which add in squares. In these sums the two spins have 0.13 and 0.40 states per eV and atom, with root-mean-square velocities of 9.47 and 2.64 × 10⁵ m/s. With one relaxation time, the current's spin polarisation is 60%, in favour of the majority spin."]}, "run_times": {"this_property": ["r²SCAN single point with band energies, 18 runs (7 atoms, 960 k-points, spin-polarised): from 21 s (bands at 320 k-points) to 30 s (bands at 481 k-points) on 16 vCPUs (AMD EPYC), summing to 7.3 min.", "BoltzTraP2, band interpolation and Boltzmann transport, 3 runs (7 atoms): from 23 s (10 bands, 216 irreducible k-points) to 36 s (11 bands, 1,513 irreducible k-points) on 4 vCPUs (AMD EPYC), summing to 87 s.", "BoltzTraP2, band interpolation and Boltzmann transport (7 atoms, 11 bands, 4,337 irreducible k-points): 68 s on 32 vCPUs (Intel Xeon).", "Together these used 2.6 vCPU-hours."]}}